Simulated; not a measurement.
{"formula": "Sc6Mn2Zn", "space_group": "Immm", "property": "magnetocrystalline anisotropy and orbital moments", "method": {"name": "r²SCAN with spin–orbit coupling, in the projected form, by second variation, summed by tetrahedra", "program": "dft", "known_error": "On 20 ferromagnetic metals in our tests, given their measured structures and orders, it had the measured easy direction for 16 and the anisotropy constant within a factor of two for 10, but another order can reverse its sign. r²SCAN has no unique form for spins that can tilt. On 60 random magnets with small cells, in the DFT code but with smearing, older PAW data and coarser k-meshes, the spin–orbit part in its multicollinear form, which we trust less, differed from the projected form's by a median of 21%, and had the other sign for 6. In the projected form, second variation came within 10% of self-consistent runs for 56 of the 58 of those that had both."}, "notes": ["These values belong to the calculated collinear order, which may well not be the real one, and another order would have others.", "The anisotropy field is 2K/M, the magnetic hardness is √(K/μ₀M²), and the bound on the energy product is for a coercivity as large as that field.", "The anisotropy is for 0 K, and includes the dipolar energy. We haven't tested the orbital moments against measurements.", "An element's sites are numbered as they come in the structure.", "The remaining notes are on the crystal's structure and ground state.", "r²SCAN can give a metal moments that are too large, or that the real one lacks, and can choose the wrong order."], "values": {"anisotropy_constant_MJ_per_m3": 0.056, "anisotropy_energy_meV_per_magnetic_atom": 0.033, "easy_axis": "c", "hard_axis": "b", "direction_is_clear_of_the_k_point_error": true, "anisotropy_field_T": 0.54, "magnetic_hardness_parameter": 1.03, "bound_on_the_energy_product_kJ_per_m3": 13, "spin_magnetisation_T": 0.26, "orbital_moments_μB": {"spins along c": {"Sc3": -0.003, "Mn1": 0.013, "Mn2": 0.015}, "spins along a": {"Sc3": -0.002, "Mn1": 0.013, "Mn2": 0.009}}}, "structure": {"cell": {"a": 8.852, "b": 9.251, "c": 9.234}, "sites": [["Sc", "8l", 0, 0.2142, 0.1747], ["Sc", "8m", 0.3045, 0, 0.2504], ["Sc", "8n", 0.3229, 0.2706, 0], ["Mn", "4e", 0.1454, 0, 0], ["Mn", "4i", 0, 0, 0.3664], ["Zn", "2b", 0, 0.5, 0.5], ["Zn", "2d", 0.5, 0, 0.5]], "relaxed_in": "r²SCAN", "starting_structure": "a calculated one from the Alexandria database"}, "ground_state": {"method": "r²SCAN", "program": "dft", "energy_above_hull_meV_per_atom": 77, "magnetic_order": "ferromagnetic"}, "notes_on_the_results": {"notes": ["Spin–orbit coupling is added to the collinear state by second variation. In r²SCAN the spin moments within atomic spheres are Sc1 −0.26, Sc2 −0.09, Sc3 −0.35, Mn1 3.30, Mn2 3.23 μB. The magnetic atoms are taken to be those of Mn1 and Mn2.", "The easiest direction is c. Spins along a cost 0.0327 meV per magnetic atom more, and along b, the hardest, 0.0982. The barrier between the first two is K = 0.056 MJ/m³, to within about 0.001 from the k-points and how they are summed.", "In meV per magnetic atom, the energy along a less that along c is made of +0.0044 from spin–orbit coupling in second variation with smearing, +0.0015 from removing the smearing and +0.0268 from the dipolar fields between the atoms (without a sample's shape). Half the change in each element's spin–orbit energy is Sc −0.0004, Mn +0.0047, Zn +0.0000. That splits what two elements cause together equally between them, and would add up to the first part if second order were exact.", "Orbital moments are means over a site's atoms, projected on orthogonalised (Löwdin) atomic orbitals, in second variation, and positive where parallel to the atom's spin.", "The dipolar part is summed over the spin density of the run without spin–orbit coupling. It leaves out each atom's field on itself, taking an atom to be all the points that lie nearest to it. With touching spheres as the atoms, it would be +0.0266 meV per magnetic atom, in place of +0.0268.", "In its projected form, r²SCAN sees the spin density only along the direction that is being tested, so a tilt of the spins away from that direction has no exchange field.", "The finest k-mesh has 864 points. The directions' energies are summed on it by tetrahedra, which have no smearing but converge more slowly with the k-mesh. The density, the spin and orbital moments and the elements' shares have a Gaussian smearing of 0.1 eV. The PAW data and the cutoff, of 528 eV, are the defaults of the DFT code."]}, "run_times": {"this_property": ["r²SCAN single point (18 atoms, 108 k-points, spin-polarised): 38 s on 8 vCPUs (Intel Xeon).", "NumPy and SciPy, dipolar sum over the spin density: 11 s on 8 vCPUs (Intel Xeon).", "r²SCAN single point with force-theorem magnetic anisotropy, continued from the converged state (18 atoms, 108 k-points, 864-point k-mesh for the non-self-consistent bands, spin-polarised): 4.5 min on 8 vCPUs (Intel Xeon).", "Together these used 43 vCPU-minutes."]}}